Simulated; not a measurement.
{"material": "amorphous SiO₂/largely crystalline HfO₂ with an oxide layer of 50% Be and 50% Ge", "family": "dipole layers between amorphous silica and largely crystalline hafnia", "design": {"dopant": "Be", "codopant": "Ge", "share": 50}, "added_cations_1e14_per_cm2": {"Be": 3.63, "Ge": 3.63}, "method": "Learned potentials made this structure. NEP89 quenched the two films, and PET-MAD relaxed them, and then, with every mass set to 25 u, melted the middle of the stack at 5000 K, held it at 3200 K for 4.5 ps, cooled it to 1400 K in 9 ps and then to 100 K, and relaxed it. r²SCAN at 500 eV (PAW, Γ point, dipole correction) then relaxed it for up to 12 steps, towards 0.12 eV/Å. Atoms tagged 0 stayed where the potentials put them, and those tagged 2 moved as one body. The undoped stacks' and crystalline oxides' values were calculated beforehand in the DFT code, with the same PAW files. A threshold shift is the vacuum step of a blank, which is the same stack with a layer of HfO₂, less this stack's.", "check_against_measurements": "This method missed its check: for six elements, differences between mean shifts were 0.32 V off, where 0.25 was allowed and predicting no change gives 0.44. That supports a large change's direction, and not its size. The other quantities are unchecked. No measured shift was compared for Be. No measured shift was compared for Ge.", "limits": "There is no silicon channel, gate metal or fixed charge, and the layer was put at the interface by hand. The potentials have no explicit long-range electrostatics. PET-MAD's energies favour large dipoles more than r²SCAN's do, so it probably exaggerates differences between layers. The slab's free faces can set its gap. The melt's height is fixed by an assumed volume for each oxide, which the added thickness mostly repeats.", "note": "This is one small glass. Its step scatters from glass to glass by 0.6 to 1.2 V, depending on the layer, so only the mean of many is a prediction. A state's shares are as the DFT code divides it among the atoms, and another division would give other shares.", "zero_of_the_shifts": "The blank only adds HfO₂ to HfO₂, which should shift nothing, yet its vacuum step lies 0.26 ± 0.05 V from that of the stack with no layer, for an unknown cause. So the zero of these shifts is unsure by about that much, and those from the blank were mostly more negative than the measured ones.", "threshold_shift_of_all_cells_V": {"mean": 0.158, "standard_error": 0.072, "cells": 126, "mean_from_the_stack_with_no_layer": 0.423}, "r2SCAN": {"vacuum_step_hafnia_less_silica_eV": -1.372, "slab_gap_eV": 3.994, "highest_filled_state_shares": {"Si": 0.03, "O": 0.95, "Hf": 0.01, "Ge": 0.01, "Be": 0.01}, "lowest_empty_state_shares": {"Si": 0.02, "O": 0.53, "Hf": 0.17, "Ge": 0.28, "Be": 0.01}, "threshold_shift_V": -0.54, "largest_force_left_eV_per_angstrom": 0.095, "dopants": {"Be": {"effective_coordination_number": 3.4, "oxygen_bond_angstrom": 1.566, "share_of_its_oxygens_on_Si": 0.42, "share_of_its_oxygens_on_Hf": 0.58}, "Ge": {"effective_coordination_number": 3.97, "oxygen_bond_angstrom": 1.764, "share_of_its_oxygens_on_Si": 0.33, "share_of_its_oxygens_on_Hf": 0.53}}, "Si_O_Si_bridges": 42, "oxygens_on_one_Si": 12, "O_O_bonds": 0}, "structure_from_the_learned_potentials": {"cell_angstrom": [10.5, 10.5, 28.0], "elements": "Si Si O O O O Si Si O Si Si Si O O Si O O O O O Si Si Si O Si Si O O Si Si O Si O O O O O Si Si O O O O O O O O O O O Si O Si O O O Si O O O Si O O O O O O O O Si Si O O O O O O O O Hf Hf O Hf Hf O O Hf O O Hf Hf O O O Hf O O O O O O O Hf O O Hf Hf Hf Hf O O Hf Hf O O O Hf Hf O O O O O O Hf O O Hf Hf O O O O Hf O O Hf O O O Hf O Hf O O O O Ge O Ge O Be O O Be Be Be O O Ge O O Ge O", "tags": "01010001011101111101010101100000111011110001101110110101101000011001101012222211222222211221121212121111111222211221222111212212121221111122111111111111111111111111", "positions_angstrom": [[0.085, 1.847, 6.099], [1.018, 8.147, 9.128], [5.733, 1.923, 8.762], [0.602, 2.981, 12.512], [9.48, 2.924, 5.468], [9.494, 8.159, 6.039], [8.336, 3.964, 6.095], [2.038, 3.312, 13.355], [6.788, 7.422, 5.809], [3.219, 4.304, 10.874], [7.018, 1.747, 9.745], [7.733, 4.54, 11.227], [6.843, 3.628, 5.52], [3.388, 8.379, 11.988], [4.3, 7.371, 11.11], [3.975, 3.452, 9.746], [3.654, 5.852, 11.001], [1.26, 1.303, 10.747], [8.656, 5.58, 5.99], [2.06, 3.193, 16.752], [0.212, 9.227, 6.39], [0.727, 2.845, 10.837], [4.4, 2.756, 8.367], [9.694, 10.416, 11.412], [8.275, 7.118, 6.471], [8.666, 7.166, 9.608], [1.325, 9.133, 10.369], [4.267, 8.167, 5.028], [3.259, 9.254, 5.778], [3.869, 7.798, 8.146], [1.657, 8.867, 5.667], [5.261, 3.991, 5.781], [8.41, 5.57, 15.986], [8.083, 5.775, 10.193], [1.614, 4.7, 14.008], [4.216, 2.88, 5.156], [5.669, 7.369, 11.946], [8.148, 9.862, 11.324], [6.302, 6.323, 13.0], [1.674, 4.087, 10.428], [1.594, 2.156, 5.55], [10.28, 0.24, 5.903], [2.362, 7.375, 8.574], [4.612, 7.902, 9.595], [3.232, 5.514, 15.961], [8.092, 7.309, 8.091], [8.35, 1.47, 8.87], [2.316, 2.028, 14.293], [7.208, 3.183, 10.486], [3.715, 9.208, 7.348], [8.233, 4.039, 15.454], [8.199, 8.478, 10.46], [5.203, 6.975, 5.707], [6.454, 4.982, 12.123], [8.313, 3.641, 7.675], [7.656, 9.61, 12.826], [0.815, 10.313, 11.348], [0.012, 2.103, 7.701], [10.312, 7.126, 9.517], [4.516, 6.73, 7.147], [3.172, 1.799, 5.827], [5.078, 5.465, 5.081], [3.427, 1.845, 7.438], [3.48, 9.443, 14.596], [9.927, 3.211, 9.971], [3.462, 0.288, 5.271], [4.916, 3.97, 7.393], [8.968, 4.332, 12.18], [7.061, 0.446, 10.731], [9.313, 2.744, 8.569], [2.61, 8.827, 13.349], [0.502, 9.185, 8.009], [8.062, 0.735, 17.438], [4.339, 4.271, 21.16], [1.863, 2.516, 22.917], [4.672, 6.02, 22.971], [9.922, 2.513, 22.972], [1.863, 6.018, 22.918], [10.498, 0.22, 18.38], [9.742, 6.186, 17.549], [3.229, 9.517, 21.444], [7.112, 9.519, 22.916], [5.817, 7.766, 22.546], [0.565, 4.263, 22.547], [4.339, 0.768, 21.16], [1.812, 7.768, 20.959], [0.564, 7.764, 22.546], [3.129, 6.265, 19.313], [4.666, 3.286, 15.6], [0.568, 0.764, 22.547], [8.48, 9.516, 21.444], [5.458, 0.906, 16.801], [5.794, 6.086, 19.105], [9.592, 0.765, 21.159], [6.877, 7.017, 15.654], [7.062, 7.764, 20.959], [0.56, 6.355, 16.066], [1.863, 9.516, 22.917], [0.034, 8.123, 17.954], [7.113, 6.019, 22.919], [10.161, 4.132, 17.597], [2.697, 9.536, 19.368], [6.96, 4.411, 18.752], [0.033, 1.415, 16.123], [5.725, 2.701, 18.877], [1.796, 7.759, 18.839], [1.552, 4.115, 18.703], [3.228, 6.02, 21.444], [5.814, 0.767, 22.547], [4.671, 9.517, 22.971], [7.11, 2.516, 22.916], [4.355, 9.53, 16.379], [9.19, 9.523, 17.379], [9.922, 6.014, 22.969], [1.812, 4.267, 20.961], [6.949, 1.213, 14.518], [8.478, 2.514, 21.445], [8.479, 6.015, 21.444], [4.669, 2.52, 22.972], [8.142, 9.448, 19.282], [3.082, 2.371, 19.339], [3.056, 8.003, 17.234], [9.589, 4.263, 21.16], [7.726, 3.172, 16.823], [3.229, 2.519, 21.444], [7.062, 0.766, 20.96], [8.206, 2.59, 19.335], [5.814, 4.268, 22.548], [9.561, 2.189, 17.805], [7.059, 4.268, 20.961], [5.486, 7.826, 17.091], [1.812, 0.769, 20.959], [9.59, 7.766, 21.157], [6.689, 7.982, 18.902], [5.972, 5.318, 16.706], [9.479, 3.494, 14.667], [6.65, 0.839, 18.825], [0.725, 5.933, 18.949], [4.34, 7.769, 21.158], [9.922, 9.514, 22.971], [1.828, 0.761, 18.872], [8.375, 5.817, 19.182], [4.276, 6.26, 17.635], [5.565, 9.659, 18.813], [1.948, 7.453, 13.922], [0.584, 2.454, 19.169], [5.386, 6.005, 14.351], [6.11, 2.203, 15.702], [8.837, 9.518, 15.403], [1.858, 6.107, 15.011], [7.569, 6.961, 13.766], [3.436, 3.912, 16.44], [3.27, 3.521, 12.321], [1.51, 9.938, 12.793], [5.536, 4.642, 15.224], [9.75, 3.662, 13.208], [4.281, 3.049, 18.716], [6.14, 9.044, 15.181], [6.806, 3.78, 14.688], [1.705, 1.688, 15.897], [8.039, 7.712, 17.314], [3.773, 4.26, 17.98], [7.446, 10.02, 14.484], [2.636, 0.487, 16.88]]}, "structure_after_r2SCAN": {"cell_angstrom": [10.5, 10.5, 28.0], "elements": "Si Si O O O O Si Si O Si Si Si O O Si O O O O O Si Si Si O Si Si O O Si Si O Si O O O O O Si Si O O O O O O O O O O O Si O Si O O O Si O O O Si O O O O O O O O Si Si O O O O O O O O Hf Hf O Hf Hf O O Hf O O Hf Hf O O O Hf O O O O O O O Hf O O Hf Hf Hf Hf O O Hf Hf O O O Hf Hf O O O O O O Hf O O Hf Hf O O O O Hf O O Hf O O O Hf O Hf O O O O Ge O Ge O Be O O Be Be Be O O Ge O O Ge O", "tags": "01010001011101111101010101100000111011110001101110110101101000011001101012222211222222211221121212121111111222211221222111212212121221111122111111111111111111111111", "positions_angstrom": [[0.085, 1.847, 6.099], [1.012, 8.141, 9.12], [5.733, 1.923, 8.762], [0.571, 3.012, 12.479], [9.48, 2.924, 5.468], [9.494, 8.159, 6.039], [8.336, 3.964, 6.095], [2.0, 3.363, 13.32], [6.788, 7.422, 5.809], [3.204, 4.332, 10.849], [7.015, 1.74, 9.737], [7.703, 4.545, 11.21], [6.843, 3.628, 5.52], [3.361, 8.409, 11.963], [4.27, 7.402, 11.09], [3.979, 3.466, 9.744], [3.614, 5.886, 10.978], [1.228, 1.316, 10.715], [8.656, 5.58, 5.99], [1.987, 3.264, 16.682], [0.212, 9.227, 6.39], [0.711, 2.857, 10.814], [4.4, 2.756, 8.367], [9.662, 10.43, 11.38], [8.275, 7.118, 6.471], [8.67, 7.152, 9.599], [1.293, 9.131, 10.364], [4.267, 8.167, 5.028], [3.259, 9.254, 5.778], [3.869, 7.798, 8.146], [1.657, 8.867, 5.667], [5.261, 3.991, 5.781], [8.34, 5.643, 15.936], [8.082, 5.763, 10.175], [1.529, 4.748, 13.95], [4.216, 2.88, 5.156], [5.644, 7.401, 11.909], [8.129, 9.852, 11.291], [6.26, 6.346, 12.952], [1.666, 4.089, 10.391], [1.594, 2.156, 5.55], [10.28, 0.24, 5.903], [2.362, 7.375, 8.574], [4.609, 7.926, 9.584], [3.154, 5.582, 15.885], [8.092, 7.309, 8.091], [8.355, 1.472, 8.873], [2.266, 2.077, 14.252], [7.201, 3.17, 10.493], [3.715, 9.208, 7.348], [8.174, 4.11, 15.414], [8.205, 8.456, 10.455], [5.203, 6.975, 5.707], [6.408, 5.006, 12.075], [8.313, 3.641, 7.675], [7.623, 9.612, 12.79], [0.78, 10.33, 11.315], [0.012, 2.103, 7.701], [10.315, 7.106, 9.502], [4.516, 6.73, 7.147], [3.172, 1.799, 5.827], [5.078, 5.465, 5.081], [3.427, 1.845, 7.438], [3.436, 9.484, 14.55], [9.906, 3.235, 9.967], [3.462, 0.288, 5.271], [4.916, 3.97, 7.393], [8.915, 4.345, 12.188], [7.039, 0.42, 10.688], [9.313, 2.744, 8.569], [2.566, 8.872, 13.306], [0.502, 9.185, 8.009], [7.982, 0.826, 17.376], [4.231, 4.37, 21.09], [1.755, 2.614, 22.848], [4.564, 6.12, 22.902], [9.814, 2.612, 22.903], [1.755, 6.117, 22.849], [10.406, 0.314, 18.351], [9.669, 6.28, 17.487], [3.121, 9.616, 21.375], [7.004, 9.618, 22.847], [5.709, 7.866, 22.477], [0.457, 4.362, 22.478], [4.231, 0.868, 21.091], [1.703, 7.867, 20.89], [0.456, 7.863, 22.477], [3.038, 6.355, 19.242], [4.586, 3.373, 15.526], [0.46, 0.863, 22.478], [8.372, 9.615, 21.375], [5.392, 1.002, 16.723], [5.694, 6.174, 19.041], [9.484, 0.864, 21.09], [6.82, 7.089, 15.6], [6.954, 7.863, 20.89], [0.485, 6.422, 16.003], [1.755, 9.615, 22.848], [-0.035, 8.213, 17.876], [7.005, 6.118, 22.85], [10.098, 4.229, 17.546], [2.605, 9.632, 19.304], [6.86, 4.502, 18.68], [-0.031, 1.471, 16.09], [5.633, 2.794, 18.812], [1.718, 7.855, 18.77], [1.466, 4.212, 18.635], [3.12, 6.119, 21.376], [5.706, 0.866, 22.478], [4.563, 9.616, 22.902], [7.001, 2.615, 22.847], [4.304, 9.604, 16.329], [9.119, 9.62, 17.327], [9.814, 6.113, 22.9], [1.704, 4.366, 20.892], [6.849, 1.276, 14.41], [8.37, 2.613, 21.376], [8.371, 6.114, 21.375], [4.561, 2.619, 22.903], [8.042, 9.54, 19.212], [2.993, 2.468, 19.268], [2.979, 8.081, 17.169], [9.481, 4.362, 21.091], [7.662, 3.262, 16.786], [3.121, 2.618, 21.375], [6.953, 0.865, 20.891], [8.114, 2.676, 19.274], [5.706, 4.367, 22.479], [9.481, 2.289, 17.749], [6.951, 4.367, 20.892], [5.408, 7.894, 17.024], [1.704, 0.868, 20.89], [9.482, 7.865, 21.088], [6.603, 8.061, 18.829], [5.894, 5.394, 16.646], [9.429, 3.544, 14.657], [6.564, 0.934, 18.748], [0.639, 6.036, 18.888], [4.232, 7.868, 21.089], [9.814, 9.613, 22.902], [1.737, 0.855, 18.81], [8.274, 5.908, 19.116], [4.18, 6.344, 17.561], [5.481, 9.746, 18.712], [1.872, 7.512, 13.865], [0.506, 2.551, 19.108], [5.323, 6.054, 14.287], [6.027, 2.279, 15.598], [8.77, 9.617, 15.351], [1.777, 6.167, 14.943], [7.522, 6.982, 13.726], [3.358, 3.99, 16.37], [3.244, 3.569, 12.306], [1.476, 9.984, 12.759], [5.474, 4.72, 15.18], [9.741, 3.712, 13.201], [4.19, 3.137, 18.643], [6.092, 9.121, 15.139], [6.747, 3.848, 14.645], [1.638, 1.747, 15.848], [7.96, 7.803, 17.249], [3.69, 4.349, 17.912], [7.383, 10.095, 14.42], [2.576, 0.557, 16.828]]}, "run_times": ["melt and quench of 2 cells with the learned potential PET-MAD, 64 runs (164 atoms): 3,076 to 6,267 s each on 4 vCPUs (AMD EPYC).", "r²SCAN relaxation, 128 runs (164 atoms): 103 to 547 s each on 16 vCPUs (AMD EPYC, Intel Xeon).", "HSE06 single point, 4 runs (164 atoms): 415 to 1,285 s each on 16 vCPUs (AMD EPYC, Intel Xeon)."]}